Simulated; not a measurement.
{"material": "amorphous SiO₂/largely crystalline HfO₂ with an oxide layer of 75% Li and 25% Eu", "family": "dipole layers between amorphous silica and largely crystalline hafnia", "design": {"dopant": "Li", "codopant": "Eu", "share": 25}, "added_cations_1e14_per_cm2": {"Eu": 1.81, "Li": 5.44}, "method": "Learned potentials made this structure. NEP89 quenched the two films, and PET-MAD relaxed them, and then, with every mass set to 25 u, melted the middle of the stack at 5000 K, held it at 3200 K for 4.5 ps, cooled it to 1400 K in 9 ps and then to 100 K, and relaxed it. r²SCAN in VASP at 420 eV (PAW, Γ point, dipole correction) then relaxed it for up to 12 steps, towards 0.12 eV/Å. Atoms tagged 0 stayed where the potentials put them, and those tagged 2 moved as one body. A threshold shift is the vacuum step of a blank, which is the same stack with a layer of HfO₂, less this stack's. The learned potential is poor for open 4f shells, so it melted Y in place of Eu, and only the DFT relaxation tells the two apart. There Eu is trivalent, with its 4f electrons held in the core, so their levels are left out of the gap. Our DFT code has no PAW file of Eu, Gd or Yb with 4f in the core, so VASP calculated these cells. The undoped ones are our DFT code's.", "check_against_measurements": "This method missed its check: for six elements, differences between mean shifts were 0.32 V off, where 0.25 was allowed and predicting no change gives 0.44. That supports a large change's direction, and not its size. The other quantities are unchecked. No measured shift was compared for Eu. No measured shift was compared for Li.", "limits": "There is no silicon channel, gate metal or fixed charge, and the layer was put at the interface by hand. The potentials have no explicit long-range electrostatics. PET-MAD's energies favour large dipoles more than r²SCAN's do, so it probably exaggerates differences between layers. The slab's free faces can set its gap. The melt's height is fixed by an assumed volume for each oxide, which the added thickness mostly repeats.", "note": "This is one small glass. Its step scatters from glass to glass by 0.6 to 1.2 V, depending on the layer, so only the mean of many is a prediction. A state's shares are of its weight inside VASP's PAW spheres, and another division would give other shares.", "zero_of_the_shifts": "The blank only adds HfO₂ to HfO₂, which should shift nothing, yet its vacuum step lies 0.26 ± 0.05 V from that of the stack with no layer, for an unknown cause. So the zero of these shifts is unsure by about that much, and those from the blank were mostly more negative than the measured ones.", "threshold_shift_of_all_cells_V": {"mean": -0.708, "standard_error": 0.075, "cells": 128, "mean_from_the_stack_with_no_layer": -0.443}, "r2SCAN": {"vacuum_step_hafnia_less_silica_eV": 0.472, "slab_gap_eV": 3.298, "highest_filled_state_shares": {"Si": 0.0, "O": 0.93, "Hf": 0.07, "Li": 0.0, "Eu": 0.0}, "lowest_empty_state_shares": {"Si": 0.0, "O": 0.14, "Hf": 0.86, "Li": 0.0, "Eu": 0.0}, "threshold_shift_V": -1.632, "largest_force_left_eV_per_angstrom": 0.09, "dopants": {"Eu": {"effective_coordination_number": 4.61, "oxygen_bond_angstrom": 2.289, "share_of_its_oxygens_on_Si": 0.89, "share_of_its_oxygens_on_Hf": 0.22}, "Li": {"effective_coordination_number": 2.67, "oxygen_bond_angstrom": 1.974, "share_of_its_oxygens_on_Si": 0.76, "share_of_its_oxygens_on_Hf": 0.35}}, "Si_O_Si_bridges": 41, "oxygens_on_one_Si": 15, "O_O_bonds": 0}, "structure_from_the_learned_potentials": {"cell_angstrom": [10.5, 10.5, 28.0], "elements": "Si Si O O Si O Si O Si Si O O O O O O Si O O Si O O Si O O O O O Si O O O O Si O O Si Si O O Si O Si Si O O Si Si O O O O O O Si O O O O O O O Si O O Si O Si Si O O Si O O O O O O Hf O Hf O O O Hf O O O O O O O Hf O O Hf O O O Hf O Hf Hf Hf Hf O Hf O Hf Hf O Hf O O O O O Hf O O Hf Hf O O Hf Hf O O O O O O O O O Hf Hf O O O Hf O Hf Hf Li Eu O Li Eu O Li Li Li O O O O Li", "tags": "01010000111000011101111001001111111001100001110001010110001110011110111022211112211121111122122211112122122121122121211221212111121112221121111211111111111111", "positions_angstrom": [[4.026, 0.804, 6.028], [7.552, 6.971, 13.392], [7.85, 9.579, 5.182], [7.928, 6.501, 9.776], [6.425, 9.243, 5.94], [7.815, 1.216, 8.396], [9.622, 6.257, 5.857], [5.628, 2.714, 8.675], [1.768, 3.055, 10.209], [0.12, 0.943, 11.927], [3.598, 5.946, 12.29], [0.784, 2.546, 5.337], [5.471, 4.987, 5.388], [0.204, 5.222, 5.157], [9.85, 6.064, 7.476], [6.04, 8.188, 10.776], [7.143, 2.513, 9.123], [2.114, 9.959, 9.503], [6.724, 6.075, 7.449], [7.07, 5.442, 8.884], [0.458, 4.032, 9.642], [3.299, 3.882, 9.922], [1.363, 3.195, 13.227], [9.876, 7.841, 5.51], [8.093, 5.905, 5.348], [2.116, 2.063, 8.954], [2.8, 4.302, 5.276], [1.184, 4.244, 7.35], [7.591, 7.973, 10.555], [6.238, 3.284, 14.1], [1.004, 7.091, 12.285], [0.364, 1.87, 10.626], [4.584, 0.012, 14.405], [4.577, 3.979, 8.992], [5.63, 5.116, 9.631], [3.598, 0.368, 7.561], [8.024, 10.09, 8.305], [2.57, 7.112, 12.554], [3.691, 0.39, 11.487], [4.524, 2.376, 5.872], [1.084, 0.961, 5.64], [5.212, 10.276, 5.556], [9.383, 9.387, 5.752], [7.789, 1.526, 12.042], [1.102, 4.544, 16.299], [0.508, 1.744, 13.319], [1.238, 4.073, 5.738], [2.177, 0.593, 8.35], [4.113, 4.438, 7.529], [7.276, 2.167, 10.652], [6.049, 7.687, 5.541], [0.773, 6.395, 9.456], [2.629, 0.649, 5.159], [8.203, 9.263, 9.709], [7.693, 3.911, 13.774], [6.734, 9.429, 7.542], [9.28, 9.691, 7.357], [1.032, 0.646, 7.228], [7.871, 3.975, 8.798], [2.193, 3.025, 11.803], [3.127, 8.488, 11.728], [10.432, 10.447, 5.059], [4.257, 4.004, 5.971], [9.047, 0.508, 11.926], [8.284, 7.092, 14.819], [2.484, 9.901, 11.116], [6.474, 0.831, 12.666], [0.467, 5.274, 8.37], [2.152, 8.302, 15.345], [8.387, 2.821, 12.785], [1.059, 10.134, 11.864], [6.55, 6.152, 5.855], [5.463, 9.929, 22.13], [7.929, 8.51, 20.787], [2.914, 10.053, 22.243], [1.531, 3.141, 18.503], [9.012, 5.484, 17.443], [0.163, 1.32, 20.161], [0.26, 4.76, 18.055], [10.436, 10.08, 22.286], [9.765, 1.506, 21.933], [3.364, 8.616, 16.427], [0.138, 8.384, 20.196], [8.62, 3.963, 15.09], [9.532, 4.843, 21.8], [6.925, 0.109, 18.589], [7.03, 1.756, 16.622], [6.068, 7.543, 13.387], [8.379, 7.606, 11.995], [0.222, 4.826, 20.182], [3.025, 6.71, 22.17], [7.953, 4.658, 20.616], [5.436, 1.768, 18.152], [0.528, 3.169, 22.079], [8.398, 6.536, 22.261], [6.685, 10.114, 20.56], [6.571, 5.209, 16.543], [1.812, 1.468, 16.495], [5.341, 5.144, 20.177], [6.07, 1.356, 14.755], [5.493, 1.454, 20.324], [4.859, 8.404, 17.986], [4.168, 8.392, 21.681], [1.858, 3.165, 20.554], [7.877, 10.171, 16.832], [2.681, 8.419, 20.267], [1.57, 10.116, 20.636], [9.56, 2.947, 17.894], [4.22, 1.206, 21.934], [0.443, 1.408, 17.998], [6.405, 8.55, 16.697], [9.59, 8.185, 21.838], [0.338, 6.596, 22.142], [5.274, 8.672, 19.968], [2.758, 4.957, 20.326], [0.844, 7.771, 16.102], [5.746, 1.896, 22.941], [0.327, 8.364, 17.918], [6.674, 6.764, 18.668], [8.616, 3.116, 22.642], [6.894, 6.484, 20.743], [5.095, 5.074, 18.038], [8.004, 1.026, 21.212], [9.784, 0.324, 16.784], [4.288, 5.093, 21.835], [2.818, 3.46, 16.406], [2.51, 3.186, 14.348], [1.276, 10.053, 18.529], [1.047, 6.615, 18.54], [3.444, 3.17, 22.004], [4.316, 10.475, 17.843], [3.996, 6.713, 18.265], [6.59, 3.437, 18.503], [5.516, 6.922, 22.117], [2.698, 1.301, 20.412], [1.651, 6.62, 20.572], [7.905, 3.668, 17.008], [8.895, 8.415, 17.567], [5.976, 4.449, 22.621], [4.056, 3.266, 18.223], [3.353, 0.193, 16.025], [1.861, 9.82, 14.854], [7.65, 6.901, 16.792], [6.805, 2.963, 21.702], [5.053, 6.392, 11.274], [5.194, 9.401, 12.533], [2.775, 7.364, 14.19], [3.841, 2.112, 12.136], [10.231, 5.831, 11.362], [4.518, 1.925, 16.107], [10.345, 4.978, 14.893], [10.252, 2.264, 8.916], [0.489, 0.604, 15.054], [7.686, 5.348, 12.958], [0.365, 4.444, 13.058], [4.003, 4.96, 16.216], [7.438, 10.434, 14.953], [4.025, 5.659, 14.373]]}, "structure_after_r2SCAN": {"cell_angstrom": [10.5, 10.5, 28.0], "elements": "Si Si O O Si O Si O Si Si O O O O O O Si O O Si O O Si O O O O O Si O O O O Si O O Si Si O O Si O Si Si O O Si Si O O O O O O Si O O O O O O O Si O O Si O Si Si O O Si O O O O O O Hf O Hf O O O Hf O O O O O O O Hf O O Hf O O O Hf O Hf Hf Hf Hf O Hf O Hf Hf O Hf O O O O O Hf O O Hf Hf O O Hf Hf O O O O O O O O O Hf Hf O O O Hf O Hf Hf Li Eu O Li Eu O Li Li Li O O O O Li", "tags": "01010000111000011101111001001111111001100001110001010110001110011110111022211112211121111122122211112122122121122121211221212111121112221121111211111111111111", "positions_angstrom": [[4.026, 0.804, 6.028], [7.53, 7.19, 13.375], [7.85, 9.579, 5.182], [7.842, 6.577, 9.805], [6.425, 9.243, 5.94], [7.815, 1.216, 8.396], [9.622, 6.257, 5.857], [5.628, 2.714, 8.675], [1.72, 3.088, 10.21], [0.08, 1.064, 11.992], [3.528, 6.153, 12.415], [0.784, 2.546, 5.337], [5.471, 4.987, 5.388], [0.204, 5.222, 5.157], [9.85, 6.064, 7.476], [5.954, 8.323, 10.767], [7.161, 2.545, 9.1], [2.063, 9.972, 9.504], [6.724, 6.075, 7.449], [7.039, 5.478, 8.901], [0.415, 4.05, 9.599], [3.279, 3.865, 9.905], [1.296, 3.405, 13.232], [9.876, 7.841, 5.51], [8.093, 5.905, 5.348], [2.068, 2.059, 8.967], [2.8, 4.302, 5.276], [1.184, 4.244, 7.35], [7.499, 8.073, 10.554], [6.19, 3.653, 14.005], [0.945, 7.294, 12.354], [0.347, 1.939, 10.658], [4.498, 0.453, 14.392], [4.57, 3.977, 8.996], [5.599, 5.132, 9.629], [3.598, 0.368, 7.561], [8.024, 10.09, 8.305], [2.511, 7.34, 12.627], [3.593, 0.567, 11.448], [4.524, 2.376, 5.872], [1.084, 0.961, 5.64], [5.212, 10.276, 5.556], [9.383, 9.387, 5.752], [7.77, 1.709, 12.081], [1.039, 5.029, 16.249], [0.463, 1.941, 13.333], [1.238, 4.073, 5.738], [2.177, 0.593, 8.35], [4.113, 4.438, 7.529], [7.396, 2.275, 10.623], [6.049, 7.687, 5.541], [0.838, 6.415, 9.422], [2.629, 0.649, 5.159], [8.192, 9.308, 9.714], [7.696, 4.175, 13.736], [6.734, 9.429, 7.542], [9.28, 9.691, 7.357], [1.032, 0.646, 7.228], [7.852, 4.026, 8.763], [2.111, 3.218, 11.806], [3.086, 8.634, 11.702], [10.432, 10.447, 5.059], [4.257, 4.004, 5.971], [9.002, 0.651, 12.027], [8.265, 7.396, 14.782], [2.42, 10.026, 11.115], [6.379, 1.126, 12.645], [0.467, 5.274, 8.37], [2.097, 8.759, 15.333], [8.361, 3.02, 12.805], [1.011, 10.25, 11.895], [6.55, 6.152, 5.855], [5.363, 10.464, 22.06], [7.828, 9.045, 20.717], [2.813, 10.587, 22.173], [1.448, 3.664, 18.438], [8.931, 5.95, 17.369], [0.074, 1.852, 20.1], [0.183, 5.278, 17.995], [10.336, 10.615, 22.216], [9.664, 2.041, 21.863], [3.299, 9.108, 16.41], [0.035, 8.91, 20.127], [8.561, 4.277, 15.083], [9.431, 5.378, 21.73], [6.828, 0.586, 18.526], [6.928, 2.228, 16.58], [6.008, 7.674, 13.395], [8.309, 7.835, 11.984], [0.126, 5.351, 20.114], [2.924, 7.245, 22.1], [7.852, 5.193, 20.546], [5.344, 2.258, 18.1], [0.428, 3.704, 22.009], [8.297, 7.07, 22.191], [6.584, 10.649, 20.49], [6.5, 5.674, 16.502], [1.725, 1.935, 16.492], [5.255, 5.665, 20.112], [5.98, 1.783, 14.736], [5.392, 1.988, 20.254], [4.822, 8.899, 17.933], [4.067, 8.927, 21.611], [1.757, 3.7, 20.484], [7.797, 10.637, 16.804], [2.58, 8.954, 20.197], [1.469, 10.65, 20.566], [9.485, 3.457, 17.873], [4.119, 1.741, 21.864], [0.352, 1.929, 17.967], [6.346, 9.022, 16.614], [9.49, 8.72, 21.768], [0.237, 7.13, 22.072], [5.191, 9.186, 19.91], [2.658, 5.492, 20.256], [0.768, 8.276, 16.079], [5.645, 2.431, 22.871], [0.235, 8.893, 17.88], [6.603, 7.28, 18.596], [8.515, 3.65, 22.572], [6.793, 7.019, 20.673], [5.013, 5.555, 17.985], [7.903, 1.56, 21.142], [9.695, 0.8, 16.789], [4.187, 5.628, 21.765], [2.732, 3.924, 16.381], [2.43, 3.443, 14.357], [1.188, 10.572, 18.485], [0.933, 7.138, 18.486], [3.344, 3.705, 21.934], [4.257, 10.96, 17.79], [3.954, 7.211, 18.179], [6.498, 3.913, 18.464], [5.416, 7.457, 22.047], [2.597, 1.836, 20.342], [1.551, 7.154, 20.502], [7.824, 4.137, 16.999], [8.817, 8.888, 17.485], [5.876, 4.983, 22.551], [3.968, 3.752, 18.169], [3.259, 0.679, 16.007], [1.818, 10.275, 14.815], [7.58, 7.363, 16.75], [6.705, 3.498, 21.632], [4.902, 6.604, 11.246], [5.128, 9.634, 12.627], [2.757, 7.801, 14.204], [3.731, 2.256, 12.218], [10.187, 5.995, 11.357], [4.435, 2.388, 16.07], [10.265, 5.335, 14.855], [10.242, 2.246, 8.93], [0.388, 0.991, 15.114], [7.765, 5.592, 12.901], [0.275, 4.632, 13.064], [3.936, 5.399, 16.162], [7.377, 10.896, 14.921], [4.203, 6.114, 14.372]]}, "run_times": ["melt and quench of 2 cells with the learned potential PET-MAD, 64 runs (158 atoms): 2,385 to 8,023 s each on 4 vCPUs (AMD EPYC, Intel Xeon).", "r²SCAN relaxation in VASP, 128 runs (158 atoms): 841 to 3,343 s each on 16 vCPUs (AMD EPYC, Intel Xeon).", "HSE06 single point in VASP, 4 runs (158 atoms): 1,158 to 1,667 s each on 16 vCPUs (AMD EPYC, Intel Xeon)."]}